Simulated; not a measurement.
{"formula": "Au6Ga2Al", "space_group": "C2/m", "property": "orbital make-up of the electronic states", "method": {"name": "r²SCAN, with Löwdin's projections of the states", "program": "our DFT code", "known_error": "In our tests on 61 crystals, our DFT code and VASP agreed within 0.05 eV on a centre and 1 point on a share nine times in ten, but another choice of orbitals often changes a share by 10 to 60% of itself, and typically moves a centre by 0.1 eV, or by 0.3 for an early metal's d and 0.7 for a metal's p."}, "notes": ["Our DFT code projects the states on free atoms' orbitals, made orthogonal by Löwdin's method, and our own script averages over energy, so counts and shares are approximate.", "A shell's centre is the mean energy of the middle 80% of its filled states, over all its element's atoms, and its marks are the means around their 10% and 90% points. Its count includes its share of the bonds, so a formally empty shell has one too.", "Energies are from the Fermi level, and states are counted down to −12 eV, or −17 for Ga 4s, Ga 4p and Al 3p. A shell may have gaps between its marks, so its centre is a mean and needn't be a level. Weight in a distant band can pull a mark far out, and the centre too.", "Densities of states are of both spins, and are converged to about 5%, except beside narrow peaks and in dips. Those at the Fermi level are averaged over about 0.1 eV, so beside a steep edge they take in its tail.", "The rest of the states lies in shells that aren't named, such as most elements' outer s, or in no orbital, as between the atoms. Most metals' empty p shells aren't projected on, so their neighbours' counts and shares take in part of that weight.", "These states are calculated without spin–orbit coupling, which would split Au 5d."], "values": {"filled_shells": {"Au 5d": {"electrons_per_atom": 9.7, "centre_eV": -4.81, "lower_mark_eV": -6.5, "upper_mark_eV": -3.0}, "Ga 4s": {"electrons_per_atom": 1.4, "centre_eV": -6.45, "lower_mark_eV": -9.7, "upper_mark_eV": -1.0}, "Ga 4p": {"electrons_per_atom": 2.2, "centre_eV": -4.26, "lower_mark_eV": -8.0, "upper_mark_eV": -0.7}, "Al 3p": {"electrons_per_atom": 2.4, "centre_eV": -4.55, "lower_mark_eV": -8.3, "upper_mark_eV": -0.7}}, "states_at_the_fermi_level_per_eV_per_atom": 0.31, "mean_states_per_eV_per_atom_in_ranges_from_the_fermi_level": {"−1.5 to 0 eV": 0.32, "−0.3 to 0 eV": 0.31, "0 to 0.3 eV": 0.31, "0 to 1.5 eV": 0.29}, "shares_at_the_fermi_level_percent": {"Ga 4p": 24, "Au 5d": 20, "Al 3p": 13, "Ga 4s": 10, "the rest": 33}, "states_at_the_fermi_level_per_eV_per_atom_of_its_element": {"Au 5d": 0.095, "Ga 4s": 0.14, "Ga 4p": 0.34, "Al 3p": 0.35}}, "structure": {"cell": {"a": 11.667, "b": 4.617, "c": 7.508, "beta": 127.48}, "sites": [["Au", "4i", 0.162, 0, 0.851], ["Au", "4i", 0.2933, 0, 0.3289], ["Au", "4i", 0.4949, 0, 0.1805], ["Ga", "4i", 0.1313, 0, 0.467], ["Al", "2a", 0, 0, 0]], "relaxed_in": "r²SCAN", "starting_structure": "a calculated one from the Alexandria database"}, "ground_state": {"method": "r²SCAN", "program": "our DFT code", "energy_above_hull_meV_per_atom": 63, "magnetic_order": "none"}, "notes_on_the_results": {"notes": ["Within 1.5 eV of the Fermi level the density of states, per eV and atom and averaged over about 0.1 eV, is highest (0.36) at −1.45 eV. Within 1.5 eV of the Fermi level it is lowest (0.24) at +1.45 eV."]}, "run_times": {"this_property": ["Our DFT code, r²SCAN single point with density of states (9 atoms, 9×9×9 k-mesh, 17×17×17 k-mesh for the density of states): 90 s on 16 vCPUs (AMD EPYC)."]}}